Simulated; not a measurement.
{"formula": "MgCrO4·5H2O", "space_group": "P-1", "property": "band gap under pressure", "method": {"name": "r²SCAN+rVV10, from cells of slightly less and more volume with the shape and atoms relaxed, at 0 K", "program": "dft", "known_error": "In our tests of r²SCAN on nine mostly stiff crystals without moments, the gap's dE/d ln V was on average 1.0 eV from the measured one and its dE/dP 7 meV per GPa, though a soft crystal's error per GPa can be many times that."}, "notes": ["Its molecules, chains or layers are only weakly bound to one another, so the modulus, and any slope per GPa, is rough.", "The remaining notes are on the crystal's structure and ground state.", "In a chromate or an alkali metal's vanadate, the gap in r²SCAN+rVV10 can be too wide, as four were by 15 to 23% in our tests."], "caution": "Some of these results are doubtful; see the notes after them.", "values": {"gap_slope_with_pressure_meV_per_GPa": -17.1, "gap_slope_with_log_volume_eV": 0.61, "least_direct_gap_slope_with_log_volume_eV": 0.35, "hydrostatic_bulk_modulus_GPa": 35.5}, "structure": {"cell": {"a": 6.11, "b": 6.273, "c": 10.49, "alpha": 76.34, "beta": 82.02, "gamma": 71}, "sites": [["Mg", "1a", 0, 0, 0], ["Mg", "1g", 0, 0.5, 0.5], ["Cr", "2i", 0.3567, 0.0278, 0.7102], ["O", "2i", 0.0316, 0.2309, 0.4176], ["O", "2i", 0.1507, 0.1919, 0.0713], ["O", "2i", 0.1753, 0.7021, 0.1235], ["O", "2i", 0.1756, 0.2865, 0.6643], ["O", "2i", 0.2775, 0.9189, 0.8611], ["O", "2i", 0.3034, 0.5393, 0.4042], ["O", "2i", 0.3461, 0.4524, 0.8669], ["O", "2i", 0.3572, 0.8589, 0.614], ["O", "2i", 0.3804, 0.9514, 0.2934], ["H", "2i", 0.1038, 0.8147, 0.5907], ["H", "2i", 0.1072, 0.6607, 0.2113], ["H", "2i", 0.1669, 0.1252, 0.3793], ["H", "2i", 0.2251, 0.2948, 0.0091], ["H", "2i", 0.2503, 0.1125, 0.1441], ["H", "2i", 0.2698, 0.4432, 0.7939], ["H", "2i", 0.3434, 0.6552, 0.1312], ["H", "2i", 0.2945, 0.6155, 0.8715], ["H", "2i", 0.3441, 0.682, 0.3698], ["H", "2i", 0.4413, 0.4075, 0.3962]], "relaxed_in": "r²SCAN+rVV10", "starting_structure": "a measured one from the Crystallography Open Database"}, "ground_state": {"method": "r²SCAN+rVV10", "program": "dft", "energy_above_hull_meV_per_atom": 0, "band_gap_eV": 3.34, "magnetic_order": "none"}, "notes_on_the_results": {"notes": ["With 2% less and more volume (steps of 0.02 in ln V), and the shape and atoms relaxed, the pressure changes by +0.75 and −0.67 GPa, which is a bulk modulus of 35.5 GPa. Each 1% of volume changes a by 0.23%, b by 0.33% and c by 0.54%, and the angles too.", "The r²SCAN+rVV10 gap changes by −14 meV when squeezed and by +10 meV when stretched, so dE/d ln V is 0.61 eV and dE/dP is −17.1 meV per GPa.", "The least direct gap changes by −9 meV when squeezed and by +5 meV when stretched, so its dE/d ln V is 0.35 eV and its dE/dP is −10.0 meV per GPa. The two sides differ, so that slope is rough.", "A slope of under 1 eV in the volume is within the method's error, so even its sign is unsure."]}, "run_times": {"this_property": ["r²SCAN+rVV10 relaxation in a fixed cell, 11 runs (42 atoms, 108 k-points): from 20 s (1 step) to 55 s (6 steps) on 16 vCPUs (AMD EPYC), summing to 6.6 min.", "r²SCAN+rVV10 single point with band energies, 3 runs (42 atoms, 32 k-points, bands at 63 k-points): 11 to 14 s each on 16 vCPUs (AMD EPYC), summing to 38 s.", "Together these used 1.9 vCPU-hours."]}}